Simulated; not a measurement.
{"formula": "Ca8Zn2In", "space_group": "Imm2", "property": "electric field gradients and quadrupole couplings", "method": {"name": "r²SCAN", "program": "dft", "known_error": "These runs use the DFT code's usual PAW data, as the ground state did."}, "notes": ["The gradients are for atoms at rest. Vzz is the tensor's principal value of largest size. A coupling is the size of eQVzz/h, for the isotope's tabulated quadrupole moment Q (Stone, IAEA, INDC(NDS)-0833, 2021). A site's number counts its element's sites in the structure's order.", "Spin–orbit coupling is left out, which can move the gradients at and beside In. In our tests it moved some heavy elements' by next to nothing, and Bi's in Bi₂Se₃ by over half.", "The gradients are those of the magnetic state, whose order, uneven filling of the orbitals or slight distortion can give a site a gradient or an asymmetry that the structure's symmetry forbids. Where it makes a site's atoms differ, the largest is given. An NQR line leaves out the hyperfine field of that order, which would split it."], "caution": "Some of these results are doubtful; see the notes after them.", "values": {"sites": {"Ca1": {"Vzz_1e21_V_per_m2": 1.35, "asymmetry": 0.3, "isotope": "43Ca", "quadrupole_coupling_size_MHz": 1.33, "highest_NQR_line_MHz": 0.283}, "Ca2": {"Vzz_1e21_V_per_m2": -0.75, "asymmetry": 0.37, "isotope": "43Ca", "quadrupole_coupling_size_MHz": 0.742, "highest_NQR_line_MHz": 0.157}, "Ca3": {"Vzz_1e21_V_per_m2": -0.66, "asymmetry": 0.08, "isotope": "43Ca", "quadrupole_coupling_size_MHz": 0.654, "highest_NQR_line_MHz": 0.14}, "Ca4": {"Vzz_1e21_V_per_m2": 1.72, "asymmetry": 0.74, "isotope": "43Ca", "quadrupole_coupling_size_MHz": 1.7, "highest_NQR_line_MHz": 0.342}, "Ca5": {"Vzz_1e21_V_per_m2": 1.4, "asymmetry": 0.34, "isotope": "43Ca", "quadrupole_coupling_size_MHz": 1.38, "highest_NQR_line_MHz": 0.292}, "Zn": {"Vzz_1e21_V_per_m2": 1.13, "asymmetry": 0.8, "isotope": "67Zn", "quadrupole_coupling_size_MHz": 3.34, "highest_NQR_line_MHz": 0.915}, "In": {"Vzz_1e21_V_per_m2": -7.1, "asymmetry": 0.08, "Vzz_axis": "along a", "isotope": "115In", "quadrupole_coupling_size_MHz": 133, "highest_NQR_line_MHz": 22.1}}}, "structure": {"cell": {"a": 5.441, "b": 17.624, "c": 7.434}, "sites": [["Ca", "2a", 0, 0, 0], ["Ca", "2b", 0, 0.5, 0.2013], ["Ca", "4d", 0, 0.1586, 0.6289], ["Ca", "4d", 0, 0.2111, 0.0944], ["Ca", "4d", 0, 0.3975, 0.7796], ["Zn", "4d", 0, 0.3379, 0.3864], ["In", "2a", 0, 0, 0.4236]], "relaxed_in": "r²SCAN", "starting_structure": "a calculated one from the Alexandria database"}, "ground_state": {"method": "r²SCAN", "program": "dft", "energy_above_hull_meV_per_atom": 31, "magnetic_order": "ferromagnetic", "kind_of_order_is_decided_in_this_method": false}, "notes_on_the_results": {"notes": ["By Löwdin's projections in the DFT code, In's p orbital along the axis of Vzz holds 1.14 electrons, and the two across it 1.05 each on average. These counts move charge from anions to cations, so they compare only between sites with like neighbours, and to about 0.03 electron. In our tests an imbalance of under 0.2 electron followed the gradient poorly.", "At Ca1, Ca2, Ca3, Ca4, Ca5 and Zn, a coarser mesh of k-points may change the gradient by up to a quarter, or by 0.04 × 10²¹ V/m² where it is small.", "The remaining notes are on the crystal's structure and ground state.", "DFT often gives a metal weak moments that the real one lacks, so this one's may not be real."]}, "run_times": {"this_property": ["r²SCAN single point with electric field gradients (11 atoms, 560 k-points, spin-polarised): 3.5 min on 16 vCPUs (Intel Xeon).", "r²SCAN single point with electric field gradients on a coarser k-mesh as a check (11 atoms, 240 k-points, spin-polarised): 4.7 min on 4 vCPUs (Intel Xeon).", "r²SCAN single point, 2 runs (11 atoms, 240 k-points, spin-polarised): 78 s to 2.1 min each on 16 vCPUs (AMD EPYC).", "Together these used 2.2 vCPU-hours."]}}